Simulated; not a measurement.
{"formula": "Ti6Rh5Pd", "space_group": "Immm", "property": "magnetic ground state among collinear orders", "method": {"name": "r²SCAN", "program": "dft", "known_error": "On metals with no moment on V to Ni or in an f shell in our tests, it told rightly whether a magnet has a net moment or is an antiferromagnet in 4 of 7, gave moments to 7 of 18 that have no magnetic order, and made weak magnets' moments several times too large. Its competing phases and elements may have used any of our builds. Put on one zero, their energies agreed within 0.13 meV per atom in nine of ten, but about one magnetic run in fifty ended in another state."}, "notes": ["The moments are spins alone, and a site's is that within a sphere whose radius is about 0.4 of its atom's shortest bond.", "A label such as Ti1 counts that element's sites, in the structure's order."], "caution": "Some of these results are doubtful; see the notes after them.", "structure": {"cell": {"a": 4.139, "b": 6.946, "c": 12.395}, "sites": [["Ti", "4g", 0, 0.2421, 0], ["Ti", "8l", 0, 0.2533, 0.3317], ["Rh", "2b", 0, 0.5, 0.5], ["Rh", "4i", 0, 0, 0.1691], ["Rh", "4j", 0.5, 0, 0.3373], ["Pd", "2c", 0.5, 0.5, 0]], "relaxed_in": "r²SCAN", "starting_structure": "a calculated one from the Alexandria database"}, "values": {"magnetic_order": "antiferromagnetic", "kind_of_order_is_decided_in_this_method": true, "net_moment_μB_per_formula_unit": 0.0, "site_moments_μB": {"Ti1": [0.36, -0.36], "Ti2": [0.38, -0.38]}, "list_of_orders": [{"order": "the ground state's order (spins opposed in all of the Ti1–Ti1 pairs at 3.34 Å and all of the Ti2–Ti2 pairs at 3.40 Å)", "energy_meV_per_magnetic_atom": -8.6}, {"order": "spins opposed in all of the Ti2–Ti2 pairs at 3.40 Å (0.2 μB on only 2/3 of the Ti)", "energy_meV_per_magnetic_atom": -1.1}, {"order": "no moments", "energy_meV_per_magnetic_atom": 0}]}, "ground_state": {"method": "r²SCAN", "program": "dft", "energy_above_hull_meV_per_atom": 34}, "notes_on_the_results": {"notes": ["By their coarse meshes of k-points, the list's energies can be several meV off.", "Spins are parallel out to 2.94 Å, and opposed in all of the Ti1–Ti1 pairs at 3.36 Å and in all of the Ti2–Ti2 pairs at 3.43 Å. The spins form alternating (010) layers, 3.5 Å apart. Only some starts reach its moments, and DFT often gives such a metal moments that the real one lacks, so this one's may not be real.", "This is the lowest state found from 29 collinear starts. The list's distances and energies, per Ti, are from rougher runs with fewer k-points, on the structure relaxed from parallel spins. With the two compared states relaxed and with the full k-points, this state lies 7.6 meV per Ti below the state without moments."]}}